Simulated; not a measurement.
{"formula": "Hg5O4Cl2", "space_group": "Ibam", "property": "band gap", "method": {"name": "HSE06, without phonons or spin–orbit coupling, but for the values that name the coupling", "program": "dft", "known_error": "In our tests on 150 semiconductors to which it gave 1 to 4 eV, HSE06 missed the measured gap by 0.3 eV on average, and was up to about 1 eV too narrow in ionic ones."}, "notes": ["HSE06's band edges were sought on its k-mesh, at points where the ground state's bands lie at or near their edges, and where its own levels pointed to a narrower gap. So a place that symmetry doesn't fix is usually taken from those bands, and is only rough.", "The change that spin–orbit coupling makes to the gap is from HSE06 made self-consistent with it.", "Coordinates of k are in the reciprocal axes of the conventional cell."], "structure": {"cell": {"a": 6.153, "b": 11.782, "c": 11.668}, "sites": [["Hg", "4a", 0, 0, 0.25], ["Hg", "8g", 0, 0.3431, 0.25], ["Hg", "8j", 0.2135, 0.1418, 0], ["O", "16k", 0.2003, 0.1458, 0.1767], ["Cl", "8j", 0.2307, 0.3933, 0]], "relaxed_in": "r²SCAN", "starting_structure": "a measured one from the Crystallography Open Database"}, "values": {"band_gap_eV": 1.42, "gap_type": "indirect", "valence_top_at": "near k = (0.49, 0, 0.38)", "conduction_bottom_at": "Γ", "least_direct_gap_eV": 1.53, "least_direct_gap_at": "Γ", "band_gap_with_spin_orbit_eV": 1.39, "least_direct_gap_with_spin_orbit_eV": 1.5}, "ground_state": {"method": "r²SCAN", "program": "dft", "energy_above_hull_meV_per_atom": 0, "band_gap_eV": 0.59, "band_gap_with_spin_orbit_eV": 0.57, "magnetic_order": "none"}, "run_times": {"this_property": ["HSE06 single point with band energies, 2 runs (22 atoms): 23 s (16 k-points, bands at 1 k-point) and 63 s (45 k-points, bands at 6 k-points) on 16 vCPUs (AMD EPYC).", "HSE06+SOC single point with band energies (22 atoms, 16 k-points, bands at 1 k-point): 95 s on 32 vCPUs (AMD EPYC).", "Together these used 74 vCPU-minutes."]}}